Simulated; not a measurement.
{"formula": "Ca3MgSn12", "space_group": "P4/mmm", "property": "orbital make-up of the electronic states", "method": {"name": "r²SCAN, with Löwdin's projections of the states", "program": "our DFT code", "known_error": "In our tests on 61 crystals, our DFT code and VASP agreed within 0.05 eV on a centre and 1 point on a share nine times in ten, but another choice of orbitals often changes a share by 10 to 60% of itself, and typically moves a centre by 0.1 eV, or by 0.3 for an early metal's d and 0.7 for a metal's p."}, "notes": ["Our DFT code projects the states on free atoms' orbitals, made orthogonal by Löwdin's method, and our own script averages over energy, so counts and shares are approximate.", "A shell's centre is the mean energy of the middle 80% of its filled states, over all its element's atoms, and its marks are the means around their 10% and 90% points. Its count includes its share of the bonds, so a formally empty shell has one too.", "Energies are from the Fermi level, and states are counted down to −17 eV. A shell may have gaps between its marks, so its centre is a mean and needn't be a level. Weight in a distant band can pull a mark far out, and the centre too.", "Densities of states are of both spins, and are converged to about 5%, except beside narrow peaks and in dips. Those at the Fermi level are averaged over about 0.1 eV, so beside a steep edge they take in its tail.", "The rest of the states lies in shells that aren't named, such as most elements' outer s, or in no orbital, as between the atoms. Most metals' empty p shells aren't projected on, so their neighbours' counts and shares take in part of that weight.", "The empty d shell of Ca is projected on for the shares, and not for the counts.", "The d shell of Ca is wide enough to take in part of the neighbours' states, so its weight at the Fermi level can be too high.", "These states are calculated without spin–orbit coupling, which would split Sn 5p.", "The remaining notes are on the crystal's structure and ground state.", "r²SCAN puts grey tin, the reference for Sn, about 0.1 eV per atom too far below white tin, the metal (against the real difference in Mehl et al., arXiv:2010.07168). So a metal's formation energy can be about 0.1 eV too high for each Sn atom, as our fit to measured intermetallics also finds, with a wide scatter. That changes its energy above the hull only where elemental Sn is a competing phase."], "values": {"filled_shells": {"Sn 5s": {"electrons_per_atom": 1.7, "centre_eV": -6.85, "lower_mark_eV": -9.8, "upper_mark_eV": -2.0}, "Sn 5p": {"electrons_per_atom": 2.7, "centre_eV": -3.0, "lower_mark_eV": -7.8, "upper_mark_eV": -0.7}}, "states_at_the_fermi_level_per_eV_per_atom": 0.33, "mean_states_per_eV_per_atom_in_ranges_from_the_fermi_level": {"−1.5 to 0 eV": 0.46, "−0.3 to 0 eV": 0.29, "0 to 0.3 eV": 0.38, "0 to 1.5 eV": 0.5}, "shares_at_the_fermi_level_percent": {"Sn 5p": 67, "Ca 3d": 14, "Sn 5s": 10, "the rest": 10}, "states_at_the_fermi_level_per_eV_per_atom_of_its_element": {"Ca 3d": 0.24, "Sn 5s": 0.042, "Sn 5p": 0.29}}, "structure": {"cell": {"a": 4.728, "c": 18.857}, "sites": [["Ca", "1a", 0, 0, 0], ["Ca", "2g", 0, 0, 0.2507], ["Mg", "1b", 0, 0, 0.5], ["Sn", "1c", 0.5, 0.5, 0], ["Sn", "1d", 0.5, 0.5, 0.5], ["Sn", "2h", 0.5, 0.5, 0.2527], ["Sn", "4i", 0, 0.5, 0.126], ["Sn", "4i", 0, 0.5, 0.3806]], "relaxed_in": "r²SCAN", "starting_structure": "a calculated one from the Alexandria database"}, "ground_state": {"method": "r²SCAN", "program": "our DFT code", "energy_above_hull_meV_per_atom": 92, "magnetic_order": "none"}, "notes_on_the_results": {"notes": ["Within 1.5 eV of the Fermi level the density of states, per eV and atom and averaged over about 0.1 eV, is highest (0.57) at +0.50 eV. Within 1.5 eV of the Fermi level it is lowest (0.26) at −0.05 eV."]}, "run_times": {"this_property": ["Our DFT code, r²SCAN single point with density of states, 2 runs (16 atoms, 192 k-points, 784-point k-mesh for the density of states): 32 to 37 s each on 16 vCPUs (AMD EPYC).", "Of these, the runs added for the analysis of the shells (methods run: r²SCAN) used 9.9 vCPU-minutes.", "Of these, the runs added for the analysis of the Fermi level (methods run: r²SCAN) used 8.5 vCPU-minutes.", "A calculation may also rest on runs that weren't added for it."]}}